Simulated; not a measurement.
{"formula": "Li2CoGeS4", "space_group": "Pc", "property": "altermagnetism and spin splitting", "method": {"name": "r²SCAN", "program": "dft", "known_error": "Its classing of a given order agreed with a second analysis for all 137 antiferromagnets in our tests, so it is as sure as the calculated order and structure."}, "notes": ["These values belong to the calculated collinear order, which may well not be the real one, and another order would have others.", "In the calculated order, spins are opposed in half of the Co–Co pairs at 5.51 Å and in all at 6.21 Å. The real crystal's pattern can be another.", "The remaining notes are on the crystal's structure and ground state.", "r²SCAN can choose the wrong magnetic order, or give one to a crystal that really has none."], "caution": "The crystal's structure or ground state is in some doubt; see the notes after the results.", "values": {"is_altermagnet": false, "largest_spin_moment_within_a_sphere_μB": 2.35, "best_other_order_less_best_altermagnet_meV_per_magnetic_atom": -1.4}, "structure": {"cell": {"a": 6.215, "b": 6.517, "c": 9.993, "beta": 128.37}, "sites": [["Li", "2a", 0, 0.1587, 0], ["Li", "2a", 0.2518, 0.331, 0.7559], ["Co", "2a", 0.7422, 0.3227, 0.2477], ["Ge", "2a", 0.494, 0.1767, 0.5021], ["S", "2a", 0.1271, 0.1913, 0.4937], ["S", "2a", 0.3919, 0.3198, 0.2673], ["S", "2a", 0.6178, 0.1478, 0.0121], ["S", "2a", 0.8394, 0.3428, 0.7341]], "relaxed_in": "r²SCAN", "starting_structure": "a calculated one from the Materials Cloud three-dimensional crystals database, as copied in the data set Massive Atomic Diversity"}, "ground_state": {"method": "r²SCAN", "program": "dft", "energy_above_hull_meV_per_atom": 0, "magnetic_order": "antiferromagnetic"}, "notes_on_the_results": {"notes": ["It isn't an altermagnet, since a translation takes one spin's atoms to the other's, which makes the two spins' bands the same at every k-point. Of the orders that were searched, the best altermagnet lies 1.4 meV per Co higher. That compares the best order of each sort on the structure and k-points of the search's rougher runs, and so leaves out what each gains by relaxing.", "The remaining notes are on the crystal's structure and ground state.", "Without a U, the gap in r²SCAN of a compound with moments on an open d shell can be several times too narrow."]}}